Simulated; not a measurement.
{"formula": "Ba2YSbO6", "space_group": "Fm-3m", "property": "point defect", "of": {"defect": "K on Ba's site"}, "method": {"name": "HSE06 supercell at one k-point, with the atoms held where r²SCAN left them after a search in PBEsol, and corrected for its size", "program": "VASP 6.6.1, with our DFT code for the band gap and the permittivities, and pydefect 0.10.1 for the correction", "known_error": "Only two deep acceptors' levels were checked, which were 0.06 and 0.13 eV deeper than measured; it binds localised holes less deeply than our study in r²SCAN, by up to 2 eV in the widest gaps."}, "notes": ["Charges from +1 to −1 were calculated, in a supercell of 60 atoms whose images lie 10.3 Å apart. There, at one mean-value k-point, away from Γ, VASP relaxed seven defect structures with PBEsol, and then, with r²SCAN, the best at each charge that the defect held. A relaxation stops, often at its first step in the second functional, once it is predicted to gain under 4 meV more in the first or 8 meV in the second, and that gain is counted. One that runs out of steps may have up to 50 meV left. The size correction (after Kumagai and Oba) uses a static permittivity of 22.", "VASP then ran HSE06 on three of the defect's structures and on the perfect cell, with the atoms held. Those are the states that were stable in r²SCAN or might become so, and the hybrid hasn't tested any other charge. The valence-band top is the perfect cell's highest level, moved by r²SCAN's step from its k-point to the true top, and the gap of 5.7 eV is HSE06's by our DFT code. These values leave out spin–orbit coupling, which hardly changes the ground state's gap.", "This K has no valence electron left to give once the defect's charge is −1, so at +1 the further holes are on the host's atoms, some of which may have formed a new bond. Only the nearest neighbours are listed, so longer bonds may be left out.", "The remaining notes are on the crystal's structure and ground state.", "The gap in r²SCAN is typically 20 to 30% too narrow, by our tests."], "caution": "Some of these results are doubtful; see the notes after them.", "values": {"host_band_gap_eV": 5.72, "stable_charges": null, "transition_levels": [{"charges": "+1/0", "above_valence_band_eV": null, "below_conduction_band_eV": null}, {"charges": "0/-1", "above_valence_band_eV": null, "below_conduction_band_eV": null}]}, "structure": {"cell": {"a": 8.434}, "sites": [["Ba", "8c", 0.25, 0.25, 0.25], ["Y", "4a", 0, 0, 0], ["Sb", "4b", 0.5, 0.5, 0.5], ["O", "24e", 0.2639, 0, 0]], "relaxed_in": "r²SCAN", "starting_structure": "a calculated one from the Materials Project"}, "ground_state": {"method": "r²SCAN", "program": "our DFT code", "energy_above_hull_meV_per_atom": 0, "magnetic_order": "none"}, "notes_on_the_results": {"notes": ["As the Fermi level rises through the gap, the defect's charge seems to go from +1 to 0, then −1. (+1/0) isn't settled: at a charge of 0, the study in r²SCAN, with self-interaction taken out, traps its hole, and the hybrid binds it less than that study does, and by under 0.6 eV if at all, on a structure from that study. The charge of +1 may not be stable at all, since the state at a charge of 0 may lie lower. (0/−1) isn't settled: at a charge of 0, the study in r²SCAN, with self-interaction taken out, traps its hole, and the hybrid binds it less than that study does, and by under 0.6 eV if at all, on a structure from that study. Whatever that state's energy, the charges +1 and −1 cross 0.21 eV above the valence-band top and 5.51 eV below the conduction-band bottom, so the acceptor level is at least that deep.", "Counting from the valence-band top, the study from r²SCAN's energies, in the same gap, has (0/−1) at 0.61 eV. That study's energy at a charge of 0 isn't plain r²SCAN's, whose self-interaction tends to spread a carrier. The trapped hole's energy is taken from its orbital, as calculated in the same structure without that carrier.", "At a charge of −1, it has 12 O at 3.03 to 3.06 Å, 4 Y at 3.61 Å and 4 Sb at 3.66 Å, where Ba had 12 O at 2.98 Å, 4 Y at 3.65 Å and 4 Sb at 3.65 Å. At a charge of +1, it has 12 O at 2.71 to 3.26 Å, where Ba had 12 O at 2.98 Å, and 2 O atoms have moved 0.7 Å towards the defect's site.", "With self-interaction taken out, the study in r²SCAN traps a hole 0.61 eV from the valence-band top, at a charge of 0. Methods can differ by half an eV or more on such a carrier, even on one structure.", "These further numbers aren't settled. A state at a charge of 0 isn't counted, since a carrier is bound less than in r²SCAN with its self-interaction taken out. If it is counted, then by HSE06's own states, at +1, 0 and −1, (+1/0) lies 0.19 eV above the valence-band top, and (0/−1) lies 0.24 eV above the valence-band top.", "No starting structure put a second hole into the first one's distortion, so a state with two may lie lower than any here, which would deepen its level or add one.", "HSE06 often makes so wide a gap too narrow, by a few tenths of an eV or, in the widest, by over 2 eV, so levels may lie further from one edge or both than is given, and one just inside the true gap may be missed."]}, "run_times": {"this_property": ["Our DFT code, HSE06 single point with band energies (10 atoms, 4×4×4 k-mesh, bands at 1 k-point): 16 s on 16 vCPUs (AMD EPYC).", "Our DFT code, r²SCAN single point with band energies (10 atoms, 5×5×5 k-mesh, bands at 4 k-points): 8 s on 4 vCPUs (Intel Xeon).", "Our DFT code, r²SCAN DFPT Γ-point phonons, permittivity and Born charges with their ground state (10 atoms, 4×4×4 k-mesh, further k-points of its own for the field's response): 40 s on 4 vCPUs (AMD EPYC).", "pydefect, finite-size charge corrections, 15 runs: 2 to 3 s each on 4 vCPUs, summing to 34 s.", "Its runs, timed or not, include those on the perfect crystal, and the semilocal search for the defect's structures."]}}